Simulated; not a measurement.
{"series": "Responses to fields and strains: AlN with n Li on cation sites and 2n Hf on cation sites, in a cell of 48 formula units, stress-free", "what_changes": "the number n", "about": "These values are gathered from the members' own records, and the series may have further members that aren't given here. A pair of members is compared in the methods that have both. The methods disagree on it if two put it in opposite orders, each by more than any stated margin, and it's otherwise too close to tell if one is within that margin. Signs are counted likewise. A percentage is null where the mean size is within the margin. Agreement between methods doesn't show that they're right.", "quantities": [{"quantity": "the wurtzite phase's static permittivity along c", "methods_and_checks": ["DFT, for one domain at 0 K, from structures that the learned potential PET-MAD proposed. Each functional has its own relaxations. Against measurements, the static permittivity of stress-free cells in r²SCAN+rVV10 had errors of −35 to +15% (9 values) in AlN and its alloys."], "members": [{"member": "n = 0 (Al48N48)", "r²SCAN+rVV10": 9.15, "r²SCAN": 9.17, "PBEsol": 9.79, "LDA": 9.53, "HSE06": 9.15}, {"member": "n = 1 (Al45Hf2LiN48)", "r²SCAN+rVV10": 9.84, "r²SCAN": 9.85, "PBEsol": 10.54, "LDA": 10.28, "HSE06": 9.86}, {"member": "n = 2 (Al42Hf4Li2N48)", "r²SCAN+rVV10": 10.44, "r²SCAN": 10.45, "PBEsol": 11.19, "LDA": 10.93, "HSE06": 10.48}, {"member": "n = 4 (Al36Hf8Li4N48)", "r²SCAN+rVV10": 11.72, "r²SCAN": 11.67, "PBEsol": 12.6, "LDA": 12.43, "HSE06": 11.8}, {"member": "n = 6 (Al30Hf12Li6N48)", "r²SCAN+rVV10": 16.76, "r²SCAN": 17.03, "PBEsol": 18.11, "LDA": 18.06, "HSE06": 16.76}], "agreement": {"margin": 0.05, "all methods": {"on_each_member's_sign": {"agree": 5, "disagree": 0}, "on_each_pair's_order": {"agree": 10, "disagree": 0}}, "r²SCAN against r²SCAN+rVV10": {"on_each_member's_sign": {"agree": 5, "disagree": 0}, "on_each_pair's_order": {"agree": 10, "disagree": 0}, "mean_difference": 0.052, "mean_absolute_difference_as_percent_of_the_mean_size": 0.6, "mean_absolute_difference_in_changes_between_members_as_percent_of_their_mean_size": 3.8}, "PBEsol against r²SCAN+rVV10": {"on_each_member's_sign": {"agree": 5, "disagree": 0}, "on_each_pair's_order": {"agree": 10, "disagree": 0}, "mean_difference": 0.864, "mean_absolute_difference_as_percent_of_the_mean_size": 7.5, "mean_absolute_difference_in_changes_between_members_as_percent_of_their_mean_size": 9.4}, "LDA against r²SCAN+rVV10": {"on_each_member's_sign": {"agree": 5, "disagree": 0}, "on_each_pair's_order": {"agree": 10, "disagree": 0}, "mean_difference": 0.664, "mean_absolute_difference_as_percent_of_the_mean_size": 5.7, "mean_absolute_difference_in_changes_between_members_as_percent_of_their_mean_size": 12.3}, "HSE06 against r²SCAN+rVV10": {"on_each_member's_sign": {"agree": 5, "disagree": 0}, "on_each_pair's_order": {"agree": 10, "disagree": 0}, "mean_difference": 0.028, "mean_absolute_difference_as_percent_of_the_mean_size": 0.2, "mean_absolute_difference_in_changes_between_members_as_percent_of_their_mean_size": 1.2}}}, {"quantity": "the wurtzite phase's e33, in C/m²", "methods_and_checks": ["DFT, for one domain at 0 K, from structures that the learned potential PET-MAD proposed. Each functional has its own relaxations. Against measurements, the constants e of stress-free cells in r²SCAN+rVV10 had errors of −13 to +24% (14 values) in AlN and its alloys."], "members": [{"member": "n = 0 (Al48N48)", "r²SCAN+rVV10": 1.51, "r²SCAN": 1.46, "PBEsol": 1.59, "LDA": 1.64, "HSE06": 1.53}, {"member": "n = 1 (Al45Hf2LiN48)", "r²SCAN+rVV10": 1.72, "r²SCAN": 1.66, "PBEsol": 1.8, "LDA": 1.88, "HSE06": 1.75}, {"member": "n = 2 (Al42Hf4Li2N48)", "r²SCAN+rVV10": 1.82, "r²SCAN": 1.76, "PBEsol": 1.91, "LDA": 1.99, "HSE06": 1.86}, {"member": "n = 4 (Al36Hf8Li4N48)", "r²SCAN+rVV10": 2.38, "r²SCAN": 2.28, "PBEsol": 2.5, "LDA": 2.62, "HSE06": 2.42}, {"member": "n = 6 (Al30Hf12Li6N48)", "r²SCAN+rVV10": 3.32, "r²SCAN": 3.28, "PBEsol": 3.52, "LDA": 3.66, "HSE06": 3.29}], "agreement": {"margin": 0.015, "all methods": {"on_each_member's_sign": {"agree": 5, "disagree": 0}, "on_each_pair's_order": {"agree": 10, "disagree": 0}}, "r²SCAN against r²SCAN+rVV10": {"on_each_member's_sign": {"agree": 5, "disagree": 0}, "on_each_pair's_order": {"agree": 10, "disagree": 0}, "mean_difference": -0.062, "mean_absolute_difference_as_percent_of_the_mean_size": 2.9, "mean_absolute_difference_in_changes_between_members_as_percent_of_their_mean_size": 3.0}, "PBEsol against r²SCAN+rVV10": {"on_each_member's_sign": {"agree": 5, "disagree": 0}, "on_each_pair's_order": {"agree": 10, "disagree": 0}, "mean_difference": 0.114, "mean_absolute_difference_as_percent_of_the_mean_size": 5.3, "mean_absolute_difference_in_changes_between_members_as_percent_of_their_mean_size": 6.5}, "LDA against r²SCAN+rVV10": {"on_each_member's_sign": {"agree": 5, "disagree": 0}, "on_each_pair's_order": {"agree": 10, "disagree": 0}, "mean_difference": 0.208, "mean_absolute_difference_as_percent_of_the_mean_size": 9.7, "mean_absolute_difference_in_changes_between_members_as_percent_of_their_mean_size": 11.7}, "HSE06 against r²SCAN+rVV10": {"on_each_member's_sign": {"agree": 5, "disagree": 0}, "on_each_pair's_order": {"agree": 10, "disagree": 0}, "mean_difference": 0.02, "mean_absolute_difference_as_percent_of_the_mean_size": 1.5, "mean_absolute_difference_in_changes_between_members_as_percent_of_their_mean_size": 3.7}}}, {"quantity": "the wurtzite phase's d33 with its plane clamped, in pm/V", "methods_and_checks": ["DFT, for one domain at 0 K, from structures that the learned potential PET-MAD proposed. Each functional has its own relaxations. Against measurements, the constants d of stress-free cells in r²SCAN+rVV10 had errors of −22 to +28% (9 values) in AlN and its alloys."], "members": [{"member": "n = 0 (Al48N48)", "r²SCAN+rVV10": 3.92, "r²SCAN": 3.81, "PBEsol": 4.48, "LDA": 4.43, "HSE06": 4.02}, {"member": "n = 1 (Al45Hf2LiN48)", "r²SCAN+rVV10": 5.05, "r²SCAN": 4.89, "PBEsol": 5.79, "LDA": 5.77, "HSE06": 5.22}, {"member": "n = 2 (Al42Hf4Li2N48)", "r²SCAN+rVV10": 5.85, "r²SCAN": 5.64, "PBEsol": 6.72, "LDA": 6.72, "HSE06": 6.06}, {"member": "n = 4 (Al36Hf8Li4N48)", "r²SCAN+rVV10": 10.17, "r²SCAN": 9.69, "PBEsol": 11.9, "LDA": 12.12, "HSE06": 10.6}, {"member": "n = 6 (Al30Hf12Li6N48)", "r²SCAN+rVV10": 20.64, "r²SCAN": 20.34, "PBEsol": 25.71, "LDA": 26.13, "HSE06": 20.88}], "agreement": {"margin": 0.05, "all methods": {"on_each_member's_sign": {"agree": 5, "disagree": 0}, "on_each_pair's_order": {"agree": 10, "disagree": 0}}, "r²SCAN against r²SCAN+rVV10": {"on_each_member's_sign": {"agree": 5, "disagree": 0}, "on_each_pair's_order": {"agree": 10, "disagree": 0}, "mean_difference": -0.252, "mean_absolute_difference_as_percent_of_the_mean_size": 2.8, "mean_absolute_difference_in_changes_between_members_as_percent_of_their_mean_size": 2.3}, "PBEsol against r²SCAN+rVV10": {"on_each_member's_sign": {"agree": 5, "disagree": 0}, "on_each_pair's_order": {"agree": 10, "disagree": 0}, "mean_difference": 1.79, "mean_absolute_difference_as_percent_of_the_mean_size": 19.7, "mean_absolute_difference_in_changes_between_members_as_percent_of_their_mean_size": 26.0}, "LDA against r²SCAN+rVV10": {"on_each_member's_sign": {"agree": 5, "disagree": 0}, "on_each_pair's_order": {"agree": 10, "disagree": 0}, "mean_difference": 1.91, "mean_absolute_difference_as_percent_of_the_mean_size": 20.9, "mean_absolute_difference_in_changes_between_members_as_percent_of_their_mean_size": 29.0}, "HSE06 against r²SCAN+rVV10": {"on_each_member's_sign": {"agree": 5, "disagree": 0}, "on_each_pair's_order": {"agree": 10, "disagree": 0}, "mean_difference": 0.23, "mean_absolute_difference_as_percent_of_the_mean_size": 2.5, "mean_absolute_difference_in_changes_between_members_as_percent_of_their_mean_size": 1.9}}}, {"quantity": "the wurtzite phase's thickness coupling kt², in %", "methods_and_checks": ["DFT, for one domain at 0 K, from structures that the learned potential PET-MAD proposed. Each functional has its own relaxations. Against measurements, the coupling of stress-free cells in r²SCAN+rVV10 had errors of −4 to +94% (7 values) in AlN and its alloys."], "members": [{"member": "n = 0 (Al48N48)", "r²SCAN+rVV10": 6.8, "r²SCAN": 6.4, "PBEsol": 7.6, "LDA": 7.9, "HSE06": 7.1}, {"member": "n = 1 (Al45Hf2LiN48)", "r²SCAN+rVV10": 9.1, "r²SCAN": 8.5, "PBEsol": 10.1, "LDA": 10.6, "HSE06": 9.5}, {"member": "n = 2 (Al42Hf4Li2N48)", "r²SCAN+rVV10": 10.3, "r²SCAN": 9.7, "PBEsol": 11.5, "LDA": 12.1, "HSE06": 10.8}, {"member": "n = 4 (Al36Hf8Li4N48)", "r²SCAN+rVV10": 18.9, "r²SCAN": 17.6, "PBEsol": 21.0, "LDA": 22.4, "HSE06": 19.7}, {"member": "n = 6 (Al30Hf12Li6N48)", "r²SCAN+rVV10": 31.6, "r²SCAN": 30.7, "PBEsol": 36.1, "LDA": 37.4, "HSE06": 31.6}], "agreement": {"margin": 0.15, "all methods": {"on_each_member's_sign": {"agree": 5, "disagree": 0}, "on_each_pair's_order": {"agree": 10, "disagree": 0}}, "r²SCAN against r²SCAN+rVV10": {"on_each_member's_sign": {"agree": 5, "disagree": 0}, "on_each_pair's_order": {"agree": 10, "disagree": 0}, "mean_difference": -0.76, "mean_absolute_difference_as_percent_of_the_mean_size": 5.0, "mean_absolute_difference_in_changes_between_members_as_percent_of_their_mean_size": 3.5}, "PBEsol against r²SCAN+rVV10": {"on_each_member's_sign": {"agree": 5, "disagree": 0}, "on_each_pair's_order": {"agree": 10, "disagree": 0}, "mean_difference": 1.92, "mean_absolute_difference_as_percent_of_the_mean_size": 12.5, "mean_absolute_difference_in_changes_between_members_as_percent_of_their_mean_size": 14.3}, "LDA against r²SCAN+rVV10": {"on_each_member's_sign": {"agree": 5, "disagree": 0}, "on_each_pair's_order": {"agree": 10, "disagree": 0}, "mean_difference": 2.74, "mean_absolute_difference_as_percent_of_the_mean_size": 17.9, "mean_absolute_difference_in_changes_between_members_as_percent_of_their_mean_size": 19.2}, "HSE06 against r²SCAN+rVV10": {"on_each_member's_sign": {"agree": 5, "disagree": 0}, "on_each_pair's_order": {"agree": 10, "disagree": 0}, "mean_difference": 0.4, "mean_absolute_difference_as_percent_of_the_mean_size": 2.6, "mean_absolute_difference_in_changes_between_members_as_percent_of_their_mean_size": 3.0}}}, {"quantity": "the wurtzite phase's C33, in GPa", "methods_and_checks": ["DFT, for one domain at 0 K, from structures that the learned potential PET-MAD proposed. Each functional has its own relaxations. Against measurements, the stiffness of stress-free cells in r²SCAN+rVV10 had errors of −16 to +14% (19 values) in AlN and its alloys."], "members": [{"member": "n = 0 (Al48N48)", "r²SCAN+rVV10": 384.0, "r²SCAN": 384.0, "PBEsol": 354.0, "LDA": 371.0, "HSE06": 381.0}, {"member": "n = 1 (Al45Hf2LiN48)", "r²SCAN+rVV10": 340.0, "r²SCAN": 340.0, "PBEsol": 311.0, "LDA": 325.0, "HSE06": 335.0}, {"member": "n = 2 (Al42Hf4Li2N48)", "r²SCAN+rVV10": 312.0, "r²SCAN": 312.0, "PBEsol": 284.0, "LDA": 296.0, "HSE06": 307.0}, {"member": "n = 4 (Al36Hf8Li4N48)", "r²SCAN+rVV10": 234.0, "r²SCAN": 235.0, "PBEsol": 210.0, "LDA": 217.0, "HSE06": 228.0}, {"member": "n = 6 (Al30Hf12Li6N48)", "r²SCAN+rVV10": 161.0, "r²SCAN": 161.0, "PBEsol": 137.0, "LDA": 140.0, "HSE06": 157.0}], "agreement": {"margin": 1.5, "all methods": {"on_each_member's_sign": {"agree": 5, "disagree": 0}, "on_each_pair's_order": {"agree": 10, "disagree": 0}}, "r²SCAN against r²SCAN+rVV10": {"on_each_member's_sign": {"agree": 5, "disagree": 0}, "on_each_pair's_order": {"agree": 10, "disagree": 0}, "mean_difference": 0.2, "mean_absolute_difference_as_percent_of_the_mean_size": 0.1, "mean_absolute_difference_in_changes_between_members_as_percent_of_their_mean_size": 0.4}, "PBEsol against r²SCAN+rVV10": {"on_each_member's_sign": {"agree": 5, "disagree": 0}, "on_each_pair's_order": {"agree": 10, "disagree": 0}, "mean_difference": -27.0, "mean_absolute_difference_as_percent_of_the_mean_size": 9.4, "mean_absolute_difference_in_changes_between_members_as_percent_of_their_mean_size": 3.1}, "LDA against r²SCAN+rVV10": {"on_each_member's_sign": {"agree": 5, "disagree": 0}, "on_each_pair's_order": {"agree": 10, "disagree": 0}, "mean_difference": -16.4, "mean_absolute_difference_as_percent_of_the_mean_size": 5.7, "mean_absolute_difference_in_changes_between_members_as_percent_of_their_mean_size": 3.3}, "HSE06 against r²SCAN+rVV10": {"on_each_member's_sign": {"agree": 5, "disagree": 0}, "on_each_pair's_order": {"agree": 10, "disagree": 0}, "mean_difference": -4.6, "mean_absolute_difference_as_percent_of_the_mean_size": 1.6, "mean_absolute_difference_in_changes_between_members_as_percent_of_their_mean_size": 1.3}}}]}